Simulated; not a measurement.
{"formula": "Ge3TeSe2", "space_group": "Cmc2_1", "property": "one free layer's structure and bands, and the energy to peel it off the crystal", "method": {"name": "r²SCAN+rVV10, with HSE06 for the gap that is marked so", "program": "dft", "known_error": "In our tests its exfoliation energies lay within the wide scatter of measurements for three crystals and 35% under the one measurement for a fourth, the gaps of 11 monolayers were on average a fifth narrower than tunnelling spectra give on a substrate (which itself narrows them), and the ionisation energies of three dichalcogenides were within 0.15 eV of the usual values on a substrate, so that with the narrow gaps their affinities came out 0.4 to 0.6 eV too large, while wide-gap BN's ionisation energy was 1.5 eV too small. Those tests were all without HSE06."}, "notes": ["X lies along the layer's a, and Y along its b.", "The layer's other figures leave out spin–orbit coupling.", "The layer was relaxed with about 14 Å of vacuum between its images, keeping its symmetry, and wasn't tested for distortions or unstable vibrations. Its cell is converged to about 0.3% by its stress, with any steps made between relaxations in fixed cells.", "The space group and the ground state are the bulk crystal's, as are the sizes of the errors in the later notes, though their warnings about the method hold for the layer too."], "caution": "Some of these results are doubtful; see the notes after them.", "values": {"exfoliation_energy_meV_per_Å2": 12.1, "exfoliation_energy_meV_per_atom": 67, "exfoliation_energy_from_a_better_stacking_meV_per_Å2": 23.0, "layer_band_gap_eV": 1.61, "layer_gap_is_direct": false, "layer_least_direct_gap_eV": 1.75, "layer_valence_top_at": "a point 0.8 of the way from Γ to X", "layer_conduction_bottom_at": "Γ", "layer_band_gap_hse06_eV": 1.99, "layer_band_gap_with_spin_orbit_eV": 1.6, "layer_ionisation_energy_eV": 5.26, "layer_electron_affinity_eV": 3.65, "layer_magnetic_order": "none", "layer_thickness_between_outermost_nuclei_Å": 2.2, "layer_strain_when_freed_percent": {"least": -0.9, "greatest": 1.0}, "layer_spacing_in_the_crystal_Å": 5.52, "shortest_contact_between_layers_Å": 3.71}, "structure": {"free_layer": {"layer_group_in_its_standard_setting": "pm2_1n", "cell": {"a": 6.041, "b": 11.056, "gamma": 90.0}, "columns": ["element", "x", "y", "height_Å"], "atoms": [["Ge", 0.5132, 0.5, -0.897], ["Ge", 0.5447, 0.1691, -0.843], ["Ge", 0.5447, 0.8309, -0.843], ["Ge", 0.0448, 0.331, 0.843], ["Ge", 0.0448, 0.669, 0.843], ["Ge", 0.0132, 0.0, 0.897], ["Te", 0.9857, 0.5, -1.101], ["Te", 0.4857, 0.0, 1.101], ["Se", 0.9828, 0.1637, -0.826], ["Se", 0.9828, 0.8363, -0.826], ["Se", 0.4828, 0.3363, 0.826], ["Se", 0.4828, 0.6637, 0.826]], "relaxed_in": "r²SCAN+rVV10"}, "bulk_crystal": {"cell": {"a": 11.154, "b": 11.047, "c": 5.984}, "sites": [["Ge", "4a", 0, 0.18, 0], ["Ge", "8b", 0.174, 0.3274, 0.4691], ["Te", "4a", 0, 0.1556, 0.5239], ["Se", "8b", 0.1665, 0.3332, 0.0278]], "relaxed_in": "r²SCAN+rVV10", "starting_structure": "a calculated one from the Alexandria database"}}, "ground_state": {"method": "r²SCAN+rVV10", "program": "dft", "energy_above_hull_meV_per_atom": 149, "magnetic_order": "none"}, "notes_on_the_results": {"notes": ["By an estimate from runs of rigid layers, the crystal would gain 11.0 meV/Å² by sliding its layers to another stacking.", "Where the edges lie is less sure than the gap, since other valleys may come close.", "In HSE06, by the DFT code, at the same positions and without spin–orbit coupling, the layer's gap is 1.99 eV, indirect by 0.16 eV. The crystal's gap in HSE06 is 0.72 eV.", "In the DFT code's r²SCAN+rVV10, the layer's gap is 1.60 eV with spin–orbit coupling and 1.61 eV without.", "The shortest contact between the crystal's layers is Ge–Te, which may be partly a chemical bond, unlike those in the van der Waals crystals of our tests.", "The remaining notes are on the crystal's structure and ground state.", "Another structure of this formula, one from OQMD in space group P3m1, lies 94 meV per atom below the crystal.", "In r²SCAN+rVV10, a gap as narrow as this crystal's is often half the real one, or less."]}, "run_times": {"this_property": ["r²SCAN+rVV10 single point, 8 runs (12 atoms): from 15 s (6 k-points, cell with vacuum) to 65 s (126 k-points) on 4 vCPUs (AMD EPYC), summing to 5.6 min.", "r²SCAN+rVV10 single point, 47 runs (12 atoms, 126 k-points): 10 to 23 s each on 16 vCPUs (AMD EPYC), summing to 13 min.", "r²SCAN+rVV10 relaxation in a fixed cell, 4 runs (12 atoms, 18 k-points, cell with vacuum): from 14 s (5 steps) to 22 s (6 steps) on 16 vCPUs (AMD EPYC), summing to 76 s.", "r²SCAN+rVV10 single point with band energies, 12 runs (12 atoms, 8 k-points, cell with vacuum): from 15 s (bands at 15 k-points) to 32 s (bands at 37 k-points) on 16 vCPUs (AMD EPYC), summing to 3.9 min.", "HSE06 single point with band energies (12 atoms, 6 k-points, bands at 4 k-points, cell with vacuum): 44 s on 32 vCPUs (AMD EPYC).", "HSE06 single point with band energies (12 atoms, 54 k-points, bands at 4 k-points): 46 s on 16 vCPUs (AMD EPYC).", "r²SCAN+rVV10+SOC single point with band energies (12 atoms, 6 k-points, bands at 14 k-points, cell with vacuum): 47 s on 16 vCPUs (AMD EPYC).", "Together these used 6.0 vCPU-hours."]}}